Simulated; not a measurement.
{"formula": "Y3RuO7", "space_group": "Amm2", "property": "electronic permittivity and Born charges", "method": {"name": "HSE06 perturbation theory, with the ions held, on the structure from r²SCAN, in its magnetic order and averaged over that order's domains", "program": "dft", "known_error": "In our tests of HSE06 on 15 magnetic insulators, beside four in which it gave no value or didn't finish, the electronic permittivity was typically 6% from the measured one, and no crystal's mean error was much over 10%, except in two compounds of Eu, whose values were 20 and 51% too high, but no tested crystal had a moment on a 4d or 5d metal."}, "notes": ["The indices and the reflectance, at normal incidence, hold well below the gap and above the vibrations, and the polarisability is by Clausius and Mossotti's relation. A single permittivity is a mean over directions, and the single index and the reflectance follow from the mean electronic permittivity. The principal indices are listed lowest first, and the birefringence is their spread.", "Tensors have x along a and y in the plane of a and b, and a Born tensor is that of the atom at its site's listed position, with a row for each direction of the field. An element's sites are numbered in the structure's order.", "The structure's stability wasn't tested in HSE06.", "The remaining notes are on the crystal's structure and ground state.", "r²SCAN can choose the wrong magnetic order, or give one to a crystal that really has none."], "caution": "Some of these results are doubtful; see the notes after them.", "structure": {"cell": {"a": 7.319, "b": 10.437, "c": 7.344}, "sites": [["Y", "4c", 0.2477, 0, 0], ["Y", "4d", 0, 0.2228, 0.3244], ["Y", "4e", 0.5, 0.2297, 0.7377], ["Ru", "4c", 0.2514, 0, 0.5339], ["O", "2a", 0, 0, 0.4536], ["O", "2b", 0.5, 0, 0.6233], ["O", "4d", 0, 0.1344, 0.0525], ["O", "4e", 0.5, 0.1326, 0.0079], ["O", "8f", 0.2139, 0.1274, 0.7287], ["O", "8f", 0.289, 0.1305, 0.3552]], "relaxed_in": "r²SCAN", "starting_structure": "a guess, made by putting other elements into another crystal's structure, and relaxing or resizing it with learned potentials"}, "values": {"electronic_permittivity": 5.04, "refractive_index": 2.24, "principal_refractive_indices": [2.222, 2.236, 2.274], "birefringence": 0.052, "reflectance_below_the_gap": 0.147, "electronic_polarisability_Å3_per_formula_unit": 19.2, "electronic_permittivity_tensor": [[5.17, 0, 0], [0, 5.0, 0], [0, 0, 4.94]], "born_charges_e": [{"site": "Y1", "mean": 3.86, "tensor": [[4.15, 0, -0.28], [0, 3.16, 0], [0.07, 0, 4.27]]}, {"site": "Y2", "mean": 4.1, "tensor": [[3.69, 0, 0], [0, 4.77, 0], [0, -0.59, 3.83]]}, {"site": "Y3", "mean": 4.2, "tensor": [[3.76, 0, 0], [0, 4.95, 0.18], [0, 0.67, 3.91]]}, {"site": "Ru", "mean": 6.55, "tensor": [[7.37, 0, 1.52], [0, 5.92, 0], [-0.05, 0, 6.35]]}, {"site": "O1", "mean": -2.88, "tensor": [[-5.93, 0, 0], [0, -1.42, 0], [0, 0, -1.28]]}, {"site": "O2", "mean": -2.89, "tensor": [[-5.76, 0, 0], [0, -1.52, 0], [0, 0, -1.38]]}, {"site": "O3", "mean": -2.67, "tensor": [[-2.35, 0, 0], [0, -2.65, -0.17], [0, -0.03, -3.01]]}, {"site": "O4", "mean": -2.7, "tensor": [[-2.42, 0, 0], [0, -2.73, 0.06], [0, -0.37, -2.94]]}, {"site": "O5", "mean": -2.62, "tensor": [[-2.08, 0.43, 0.24], [0.16, -2.9, -1.12], [0.11, -1.21, -2.88]]}, {"site": "O6", "mean": -2.61, "tensor": [[-2.09, -0.48, 0.25], [-0.18, -3.08, 1.53], [0.08, 1.52, -2.65]]}]}, "ground_state": {"method": "r²SCAN", "program": "dft", "energy_above_hull_meV_per_atom": 0, "magnetic_order": "antiferromagnetic"}, "notes_on_the_results": {"notes": ["Where the gap without exact exchange is narrow or closed, as it is here, HSE06's electronic permittivity can be far off.", "The remaining notes are on the crystal's structure and ground state.", "The crystal's relaxation began in space group Cmcm with 22 atoms in the primitive cell, and didn't keep that symmetry.", "The pattern of the opposed spins is in doubt, since the order that was lowest in rougher runs seems to lack a change of structure by which the ground state gained.", "Without a U, the gap in r²SCAN of a compound with moments on an open d shell can be several times too narrow.", "The ground state leaves out spin–orbit coupling, which is strong on Ru, and can change or remove the moments, and with them the order and any gap."]}, "run_times": {"this_property": ["HSE06 single point (22 atoms, 36 k-points, spin-polarised): 83 s on 16 vCPUs (AMD EPYC).", "HSE06 DFPT permittivity and Born charges with their ground state (22 atoms, 36 k-points, further k-points of its own for the field's response, spin-polarised): 21 min on 32 vCPUs (AMD EPYC).", "Together these used 11 vCPU-hours."]}}